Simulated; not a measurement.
{"formula": "NaBaHgAs", "space_group": "F-43m", "property": "spin–orbit splittings at the band edges", "method": {"name": "r²SCAN with spin–orbit coupling", "program": "dft", "known_error": "In our tests on 11 semiconductors with no atom heavier than tellurium, r²SCAN's split-off energies were typically 5% under the measured ones (in Carrier and Wei, arXiv:cond-mat/0403409), while its gaps are usually too narrow, and its spin splittings have had only one test against measurement (Sakano et al., arXiv:1205.3005)."}, "notes": ["The bands, and so the gap, were made self-consistent with spin–orbit coupling, with no atom moved.", "Coordinates of k are in the reciprocal axes of the conventional cell.", "The remaining notes are on the crystal's structure and ground state.", "Without spin–orbit coupling, a narrow gap in r²SCAN+rVV10 of a compound of Sb, Te, Hg or Tl can be too wide as well as too narrow."], "values": {"r²SCAN_gap_without_the_coupling_eV": 0.99, "r²SCAN_gap_with_the_coupling_eV": 0.91, "valence_top_at": "near k = (0.52, 0.48, 0.48)", "conduction_bottom_at": "near k = (0.42, 0.04, 0.03)", "valence_spin_splitting_meV": 24, "valence_spin_splitting_coefficient_α_eV_Å": 0.45, "conduction_spin_splitting_meV": 29}, "structure": {"cell": {"a": 7.703}, "sites": [["Na", "4a", 0, 0, 0], ["Ba", "4b", 0.5, 0.5, 0.5], ["Hg", "4c", 0.25, 0.25, 0.25], ["As", "4d", 0.75, 0.75, 0.75]], "relaxed_in": "r²SCAN+rVV10", "starting_structure": "a calculated one from the Alexandria database"}, "ground_state": {"method": "r²SCAN+rVV10", "program": "dft", "energy_above_hull_meV_per_atom": 67, "magnetic_order": "none"}, "notes_on_the_results": {"notes": ["Without the coupling, neither edge is a threefold level that lies clear of the other bands, so no split-off energy is given.", "Spins at the valence edge: the band's two branches lie 24 meV apart. The edge lies 0.029 Å⁻¹ from L, where time reversal makes them meet, and 7.8 meV higher than the band there. Near L they part by 2αk, with a linear coefficient α of 0.45 eV Å across [1 1 1] and next to nothing along it. The spins circle round the point at right angles to k, in Rashba's pattern. Their component along any one axis makes up at most 50% of their squared length, with each direction of k weighted by its splitting squared. The points that are equivalent to it, or nearly, have other axes, and over them all the share is 33%. Rashba's pattern makes up 100% of the spins' squared length, with the same weights.", "Spins at the conduction edge: the band's two branches lie 29 meV apart. The edge is a valley away from the k-points at which time reversal makes them meet, so it has no linear coefficient. Of such points the band comes nearest to the edge at L, 195 meV higher, near which its branches part by 2αk, with α of 1.89 eV Å across [1 1 1] and next to nothing along it."]}, "run_times": {"this_property": ["r²SCAN single point, 2 runs (4 atoms): 5 s (5×5×5 k-mesh) and 5 s (7×7×7 k-mesh) on 4 vCPUs (Intel Xeon).", "r²SCAN single point with band energies, 4 runs (4 atoms, 5×5×5 k-mesh): from 5 s (bands at 11 k-points) to 8 s (bands at 35 k-points) on 4 vCPUs (Intel Xeon), summing to 28 s.", "r²SCAN+SOC single point with band energies (4 atoms, 5×5×5 k-mesh, with a search for the band edges over many further k-points): 19 s on 16 vCPUs (Intel Xeon).", "Together these used 7.6 vCPU-minutes."]}}